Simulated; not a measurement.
{"material": "RhTe₂ on 3C-SiC(001)", "family": "contacts to silicon carbide", "design": {"semiconductor": "3C-SiC", "face": "(001)", "contact": "RhTe2"}, "name": "RhTe₂ on 3C-SiC(001)", "semiconductor": "3C-SiC", "semiconductor_face": "(001)", "contact": "RhTe2", "contact_structure": "relaxed from COD 1538719", "contact_space_group": "P-3m1", "spin": "none, so any magnetic order is left out", "terminating_element": null, "segregated_element": null, "method": "Periodic cells of alternating semiconductor and contact, each with two interfaces and its own orientation of the contact, which takes the strain. The learned potential PET-MAD chose each cell's endings and arrangement. Our DFT code then relaxed all but the semiconductor's middle in r²SCAN (PAW, 480 eV). That build's own runs of the bulk crystals set its energies and levels against tables of the crystals' lattices, energies of formation and HSE06 band edges. Those tables and the comparison with measurements were made beforehand, with older builds of our DFT code. The potential searched each cell twice, on slabs with 6 and with 12 Å of the contact, and the first structure was kept unless the second was over 0.02 J/m² lower by that potential. A barrier joins r²SCAN's Fermi level to the bulk's HSE06 band edges through the electrostatic potential in that middle, with spin–orbit coupling in the valence edge. It and the interface energy are means of the cell's two interfaces. The interface energy is against the bulk semiconductor and the strained contact, whose strain energy is the learned potential's, at the chemical potentials given, which are in the middle of any range that is left free, and against the pure element for any added atoms. That with no reservoir has each cell at the potentials that favour it least, of those that the two crystals allow. A relaxation has settled once its forces are under 0.12 eV/Å and the next step promises under 0.03 eV, or once they are under 0.35 eV/Å and two steps have gained under 0.03 eV.", "check_against_measurements": {"summary": "This method failed its comparison with measurements on such contacts. Against 8 published barriers of cleanly laid or reacted contacts on bare 6H-SiC, it was 0.39 eV off (root mean square), and 0.18 eV too high on average. Seven more, on oxygen-covered 3C-SiC, were 0.71 eV too low. Over all 15, the difference between two contacts was 0.51 eV off, which is worse than the 0.41 eV of predicting none, and had the right sign in only 12 of 23 pairs that differ by 0.2 eV or more. Most compounds, and interface energies, are unchecked. The calculated gaps are 0.11 to 0.14 eV under the measured ones in Hara's thesis (Kyoto University). So these values are this method's, and aren't known to be a real contact's.", "properties": {}}, "notes": ["every interface is clean and at 0 K; the search lets the outer 3 to 4 Å of each crystal mix, which for a reactive metal can take up most or all of the contact, as that may be only 11 Å thick", "the search is short and can miss the lowest arrangement, and the barriers have no image lowering or band bending", "the k-mesh is shifted to leave out the zone's centre, so states at a band's very edge aren't sampled; a negative barrier means that the Fermi level lies in the band, and its size is rough", "VASP supplied the band edges' small steps from the k-mesh to the true extrema, and the spin–orbit shift"], "caution": "Some of these results are doubtful; see the notes after them.", "electron_barrier_eV": 0.2, "hole_barrier_eV": 2.02, "hse06_band_gap_eV": 2.22, "interface_energy_J_per_m2": 1.55, "interface_energy_with_no_reservoir_J_per_m2": 1.95, "values_are": "means over the cells", "cells_without_a_result": 0, "barrier_standard_error_eV": 0.34, "barrier_standard_error_is": "from these cells' scatter", "chemical_potentials_against_the_elements_eV": {"Si": -0.36, "C": -0.36, "Rh": -0.65, "Te": -0.33}, "cells": [{"contact_face": "(01-11)", "contact_strains_percent": [4.2, -5.2], "area_angstrom2": 75.8, "formula": "C72Rh15Si80Te27", "electron_barrier_eV": 0.54, "hole_barrier_eV": 1.69, "interface_energy_J_per_m2": 1.4, "rough_electron_barriers_at_the_semiconductors_upper_and_lower_faces_from_the_field_in_its_middle_eV": [0.71, 0.37], "k_mesh": [4, 4, 1], "largest_force_eV_per_angstrom": 0.098, "relaxation_settled": true, "thickest_mixed_layer_angstrom": 0.0, "contact_atoms": 42, "contact_atoms_over_3.6_angstrom_from_the_semiconductors": 27, "structure_from_the_learned_potential": {"lattice_angstrom": [[6.157, 6.157, 0.0], [-6.157, 6.157, 0.0], [2.218, -1.413, 35.826]], "species": ["Rh", "Rh", "Rh", "Te", "Te", "Te", "Te", "Te", "Te", "Rh", "Rh", "Rh", "Te", "Si", "Si", "Si", "Si", "Si", "Si", "Si", "Si", "C", "C", "C", "C", "C", "C", "C", "C", "Si", "Si", "Si", "Si", "Si", "Si", "Si", "Si", "C", "C", "C", "C", "C", "C", "C", "C", "Si", "Si", "Si", "Si", "Si", "Si", "Si", "Si", "C", "C", "C", "C", "C", "C", "C", "C", "Si", "Si", "Si", "Si", "Si", "Si", "Si", "Si", "C", "C", "C", "C", "C", "C", "C", "C", "Si", "Si", "Si", "Si", "Si", "Si", "Si", "Si", "C", "C", "C", "C", "C", "C", "C", "C", "Si", "Si", "Si", "Si", "Si", "Si", "Si", "Si", "C", "C", "C", "C", "C", "C", "C", "C", "Si", "Si", "Si", "Si", "Si", "Si", "Si", "Si", "C", "C", "C", "C", "C", "C", "C", "C", "Si", "Si", "Si", "Si", "Si", "Si", "Si", "Si", "C", "C", "C", "C", "C", "C", "C", "C", "Si", "Si", "Si", "Si", "Si", "Si", "Si", "Si", "C", "C", "C", "C", "C", "C", "C", "C", "Si", "Si", "Si", "Si", "Si", "Si", "Si", "Si", "Te", "Rh", "Te", "Rh", "Te", "Rh", "Te", "Te", "Te", "Te", "Te", "Rh", "Rh", "Rh", "Te", "Te", "Te", "Te", "Te", "Te", "Rh", "Rh", "Rh", "Te", "Te", "Te", "Te", "Te", "Te"], "cartesian_positions_angstrom": [[2.159, 3.126, -15.425], [0.186, 9.457, -15.223], [-1.835, 2.928, -15.34], [0.124, 4.697, -14.988], [-3.712, 4.786, -14.916], [4.053, 4.744, -14.819], [-1.696, 2.694, -12.648], [1.698, 6.696, -12.562], [0.146, 10.773, -12.327], [-0.02, 4.69, -12.242], [2.961, 4.427, -12.204], [-3.036, 4.866, -12.174], [-3.069, 7.732, -12.089], [4.412, 4.614, -10.444], [1.463, 4.565, -10.4], [-1.488, 4.708, -10.39], [-4.374, 4.614, -10.342], [-1.109, 1.6, -10.323], [1.124, 7.636, -10.274], [1.275, 1.54, -10.247], [-1.254, 7.711, -10.232], [4.601, 6.171, -9.367], [1.561, 9.221, -9.311], [-1.506, 3.122, -9.286], [-1.537, 9.294, -9.27], [1.497, 6.108, -9.248], [-4.618, 6.126, -9.25], [1.526, 3.082, -9.223], [-1.536, 6.172, -9.206], [3.062, 6.17, -8.218], [-3.05, 3.062, -8.205], [-0.018, 12.291, -8.186], [0.008, 9.272, -8.177], [3.077, 3.089, -8.172], [-3.075, 6.165, -8.154], [-0.002, 3.104, -8.133], [-0.004, 6.137, -8.118], [3.084, 7.694, -7.108], [3.084, 4.637, -7.101], [-3.08, 4.604, -7.096], [-0.013, 1.528, -7.096], [0.006, 7.717, -7.089], [-3.079, 7.707, -7.081], [-0.003, 10.782, -7.081], [-0.005, 4.616, -7.037], [1.546, 7.704, -5.997], [4.613, 7.69, -5.994], [1.534, 1.54, -5.993], [4.612, 4.622, -5.991], [-4.614, 4.619, -5.992], [-1.537, 7.706, -5.989], [1.55, 4.625, -5.982], [-1.55, 4.613, -5.975], [-1.544, 3.071, -4.901], [-1.542, 6.161, -4.903], [-4.617, 6.158, -4.906], [1.541, 3.079, -4.904], [1.542, 6.166, -4.904], [1.541, 9.238, -4.905], [-1.54, 9.241, -4.903], [4.616, 6.157, -4.903], [0.0, 0.0, -3.81], [-0.0, 3.079, -3.81], [-3.079, 3.079, -3.81], [-3.079, 6.157, -3.81], [3.079, 3.079, -3.81], [3.079, 6.157, -3.81], [-0.0, 6.157, -3.81], [-0.0, 9.236, -3.81], [0.0, 1.539, -2.721], [0.0, 4.618, -2.721], [-3.079, 4.618, -2.721], [-3.079, 7.696, -2.721], [3.079, 4.618, -2.721], [3.079, 7.696, -2.721], [-0.0, 7.696, -2.721], [-0.0, 10.775, -2.721], [1.539, 10.775, -1.633], [1.539, 1.539, -1.633], [4.618, 7.696, -1.633], [-1.539, 4.618, -1.633], [-1.539, 7.696, -1.633], [4.618, 4.618, -1.633], [1.539, 4.618, -1.633], [1.539, 7.696, -1.633], [-4.618, 6.157, -0.544], [1.539, 3.079, -0.544], [-1.539, 3.079, -0.544], [-1.539, 6.157, -0.544], [-1.539, 9.236, -0.544], [4.618, 6.157, -0.544], [1.539, 6.157, -0.544], [1.539, 9.236, -0.544], [-3.079, 3.079, 0.544], [-3.079, 6.157, 0.544], [0.0, 0.0, 0.544], [0.0, 3.079, 0.544], [0.0, 6.157, 0.544], [0.0, 9.236, 0.544], [3.079, 3.079, 0.544], [3.079, 6.157, 0.544], [-3.079, 4.618, 1.633], [-3.079, 7.696, 1.633], [-0.0, 1.539, 1.633], [0.0, 4.618, 1.633], [0.0, 7.696, 1.633], [-0.0, 10.775, 1.633], [3.079, 4.618, 1.633], [3.079, 7.696, 1.633], [4.618, 7.696, 2.721], [-1.539, 4.618, 2.721], [-4.618, 4.618, 2.721], [1.539, 1.539, 2.721], [1.539, 4.618, 2.721], [1.539, 7.696, 2.721], [-1.539, 7.696, 2.721], [4.618, 4.618, 2.721], [-1.539, 3.079, 3.81], [-1.539, 6.157, 3.81], [-4.618, 6.157, 3.81], [1.539, 3.079, 3.81], [1.539, 6.157, 3.81], [1.539, 9.236, 3.81], [-1.539, 9.236, 3.81], [4.618, 6.157, 3.81], [-0.005, 0.012, 4.892], [-0.005, 3.076, 4.899], [-3.073, 3.072, 4.902], [-3.068, 6.156, 4.902], [3.081, 3.068, 4.898], [3.074, 6.165, 4.9], [-0.003, 6.162, 4.904], [0.001, 9.221, 4.894], [-0.002, 10.771, 5.945], [3.059, 4.615, 5.972], [-0.011, 4.62, 5.987], [-3.048, 4.611, 5.988], [-0.02, 1.548, 6.003], [-3.057, 7.688, 6.007], [3.07, 7.698, 6.015], [0.009, 7.691, 6.018], [-4.614, 4.619, 7.009], [4.616, 4.615, 7.014], [1.54, 1.543, 7.065], [1.514, 4.616, 7.062], [-1.516, 4.59, 7.113], [4.594, 7.699, 7.124], [-1.516, 7.685, 7.131], [1.543, 7.705, 7.134], [-4.607, 6.148, 8.09], [4.635, 6.118, 8.133], [1.486, 3.076, 8.142], [1.517, 9.284, 8.148], [-1.555, 9.259, 8.161], [1.562, 6.15, 8.215], [-1.465, 6.142, 8.236], [-1.58, 3.064, 8.268], [-3.083, 5.886, 9.154], [3.023, 3.391, 9.164], [-0.016, 9.642, 9.191], [0.035, 12.126, 9.211], [3.129, 5.795, 9.207], [-3.17, 3.466, 9.31], [-0.015, 2.927, 9.337], [0.091, 5.929, 9.383], [-3.374, 7.743, 11.008], [0.183, 1.25, 11.023], [0.108, 7.928, 11.08], [0.379, 4.294, 11.093], [3.756, 6.951, 11.425], [2.448, 9.168, 11.56], [-1.912, 4.767, 12.064], [0.582, 11.09, 12.214], [0.416, 3.005, 13.566], [2.347, 9.03, 14.397], [-1.701, 9.072, 14.566], [-1.685, 4.491, 14.629], [0.342, 10.753, 14.822], [2.41, 4.504, 14.632], [0.387, 6.208, 14.924], [4.362, 6.228, 14.945], [-3.671, 6.22, 14.99], [2.372, 4.568, 17.22], [0.319, 10.727, 17.431], [-1.628, 4.533, 17.282], [0.384, 6.279, 17.586], [4.396, 6.259, 17.579], [-3.719, 6.202, 17.62], [-1.696, 7.927, 17.789], [2.392, 7.991, 17.998], [0.355, 1.71, 17.902], [0.4, 6.31, 20.24], [4.328, 6.255, 20.182], [-3.663, 6.043, 20.262]]}, "structure_relaxed_in_r2scan": {"lattice_angstrom": [[6.157, 6.157, 0.0], [-6.157, 6.157, 0.0], [2.222, -1.44, 35.859]], "species": ["Rh", "Rh", "Rh", "Te", "Te", "Te", "Te", "Te", "Te", "Rh", "Rh", "Rh", "Te", "Si", "Si", "Si", "Si", "Si", "Si", "Si", "Si", "C", "C", "C", "C", "C", "C", "C", "C", "Si", "Si", "Si", "Si", "Si", "Si", "Si", "Si", "C", "C", "C", "C", "C", "C", "C", "C", "Si", "Si", "Si", "Si", "Si", "Si", "Si", "Si", "C", "C", "C", "C", "C", "C", "C", "C", "Si", "Si", "Si", "Si", "Si", "Si", "Si", "Si", "C", "C", "C", "C", "C", "C", "C", "C", "Si", "Si", "Si", "Si", "Si", "Si", "Si", "Si", "C", "C", "C", "C", "C", "C", "C", "C", "Si", "Si", "Si", "Si", "Si", "Si", "Si", "Si", "C", "C", "C", "C", "C", "C", "C", "C", "Si", "Si", "Si", "Si", "Si", "Si", "Si", "Si", "C", "C", "C", "C", "C", "C", "C", "C", "Si", "Si", "Si", "Si", "Si", "Si", "Si", "Si", "C", "C", "C", "C", "C", "C", "C", "C", "Si", "Si", "Si", "Si", "Si", "Si", "Si", "Si", "C", "C", "C", "C", "C", "C", "C", "C", "Si", "Si", "Si", "Si", "Si", "Si", "Si", "Si", "Te", "Rh", "Te", "Rh", "Te", "Rh", "Te", "Te", "Te", "Te", "Te", "Rh", "Rh", "Rh", "Te", "Te", "Te", "Te", "Te", "Te", "Rh", "Rh", "Rh", "Te", "Te", "Te", "Te", "Te", "Te"], "cartesian_positions_angstrom": [[2.186, 2.969, -15.4], [0.169, 9.27, -15.322], [-1.86, 2.855, -15.411], [0.141, 4.599, -15.005], [-3.757, 4.691, -14.957], [4.084, 4.672, -14.933], [-1.724, 2.67, -12.657], [1.745, 6.703, -12.556], [0.094, 10.723, -12.331], [-0.0, 4.666, -12.258], [2.978, 4.412, -12.191], [-3.023, 4.861, -12.184], [-3.078, 7.74, -12.094], [4.412, 4.617, -10.416], [1.456, 4.565, -10.399], [-1.468, 4.706, -10.4], [-4.382, 4.615, -10.356], [-1.131, 1.607, -10.31], [1.146, 7.63, -10.266], [1.27, 1.539, -10.232], [-1.253, 7.713, -10.22], [4.6, 6.172, -9.348], [1.565, 9.224, -9.308], [-1.503, 3.129, -9.271], [-1.54, 9.29, -9.253], [1.496, 6.105, -9.232], [-4.615, 6.123, -9.245], [1.526, 3.084, -9.215], [-1.53, 6.17, -9.204], [3.059, 6.173, -8.209], [-3.051, 3.061, -8.203], [-0.013, 12.288, -8.18], [0.009, 9.273, -8.174], [3.075, 3.088, -8.169], [-3.073, 6.162, -8.159], [-0.001, 3.106, -8.13], [-0.003, 6.134, -8.115], [3.084, 7.695, -7.098], [3.083, 4.635, -7.093], [-3.079, 4.606, -7.093], [-0.01, 1.529, -7.089], [0.006, 7.716, -7.083], [-3.079, 7.704, -7.08], [-0.002, 10.781, -7.072], [-0.005, 4.616, -7.029], [1.545, 7.704, -5.995], [4.615, 7.69, -5.993], [1.536, 1.538, -5.993], [4.61, 4.621, -5.989], [-4.61, 4.619, -5.991], [-1.538, 7.703, -5.989], [1.549, 4.624, -5.98], [-1.551, 4.612, -5.975], [-1.543, 3.071, -4.898], [-1.542, 6.16, -4.901], [-4.616, 6.157, -4.903], [1.541, 3.078, -4.902], [1.543, 6.165, -4.901], [1.541, 9.239, -4.902], [-1.541, 9.239, -4.901], [4.617, 6.156, -4.9], [0.0, 0.0, -3.81], [0.0, 3.079, -3.81], [-3.079, 3.079, -3.81], [-3.079, 6.157, -3.81], [3.079, 3.079, -3.81], [3.079, 6.157, -3.81], [0.0, 6.157, -3.81], [0.0, 9.236, -3.81], [0.0, 1.539, -2.721], [0.0, 4.618, -2.721], [-3.079, 4.618, -2.721], [-3.079, 7.696, -2.721], [3.079, 4.618, -2.721], [3.079, 7.696, -2.721], [0.0, 7.696, -2.721], [0.0, 10.775, -2.721], [1.539, 10.775, -1.633], [1.539, 1.539, -1.633], [4.618, 7.696, -1.633], [-1.539, 4.618, -1.633], [-1.539, 7.696, -1.633], [4.618, 4.618, -1.633], [1.539, 4.618, -1.633], [1.539, 7.696, -1.633], [-4.618, 6.157, -0.544], [1.539, 3.079, -0.544], [-1.539, 3.079, -0.544], [-1.539, 6.157, -0.544], [-1.539, 9.236, -0.544], [4.618, 6.157, -0.544], [1.539, 6.157, -0.544], [1.539, 9.236, -0.544], [-3.079, 3.079, 0.544], [-3.079, 6.157, 0.544], [0.0, 0.0, 0.544], [0.0, 3.079, 0.544], [0.0, 6.157, 0.544], [0.0, 9.236, 0.544], [3.079, 3.079, 0.544], [3.079, 6.157, 0.544], [-3.079, 4.618, 1.633], [-3.079, 7.696, 1.633], [0.0, 1.539, 1.633], [0.0, 4.618, 1.633], [0.0, 7.696, 1.633], [0.0, 10.775, 1.633], [3.079, 4.618, 1.633], [3.079, 7.696, 1.633], [4.618, 7.696, 2.721], [-1.539, 4.618, 2.721], [-4.618, 4.618, 2.721], [1.539, 1.539, 2.721], [1.539, 4.618, 2.721], [1.539, 7.696, 2.721], [-1.539, 7.696, 2.721], [4.618, 4.618, 2.721], [-1.539, 3.079, 3.81], [-1.539, 6.157, 3.81], [-4.618, 6.157, 3.81], [1.539, 3.079, 3.81], [1.539, 6.157, 3.81], [1.539, 9.236, 3.81], [-1.539, 9.236, 3.81], [4.618, 6.157, 3.81], [-0.006, 0.016, 4.893], [-0.005, 3.078, 4.901], [-3.072, 3.075, 4.905], [-3.068, 6.161, 4.903], [3.08, 3.071, 4.9], [3.073, 6.17, 4.903], [-0.003, 6.168, 4.905], [0.003, 9.225, 4.893], [0.002, 10.776, 5.94], [3.058, 4.621, 5.969], [-0.012, 4.625, 5.982], [-3.048, 4.619, 5.984], [-0.021, 1.553, 6.0], [-3.059, 7.693, 6.004], [3.069, 7.704, 6.012], [0.011, 7.699, 6.012], [-4.612, 4.627, 7.008], [4.618, 4.624, 7.004], [1.537, 1.548, 7.066], [1.51, 4.624, 7.06], [-1.516, 4.604, 7.114], [4.592, 7.707, 7.126], [-1.513, 7.695, 7.124], [1.542, 7.718, 7.135], [-4.611, 6.153, 8.083], [4.634, 6.125, 8.118], [1.489, 3.085, 8.131], [1.522, 9.298, 8.151], [-1.554, 9.268, 8.14], [1.554, 6.159, 8.21], [-1.464, 6.158, 8.23], [-1.579, 3.079, 8.265], [-3.085, 5.894, 9.137], [3.032, 3.396, 9.146], [-0.022, 9.645, 9.169], [0.027, 12.139, 9.215], [3.132, 5.814, 9.19], [-3.169, 3.462, 9.328], [-0.012, 2.972, 9.333], [0.082, 5.941, 9.384], [-3.376, 7.757, 10.985], [0.172, 1.287, 11.029], [0.115, 7.987, 11.093], [0.376, 4.33, 11.108], [3.754, 6.94, 11.422], [2.463, 9.157, 11.575], [-1.908, 4.767, 12.115], [0.844, 11.272, 12.301], [0.411, 2.99, 13.571], [2.326, 8.984, 14.466], [-1.735, 9.03, 14.564], [-1.719, 4.475, 14.663], [0.276, 10.69, 14.774], [2.385, 4.497, 14.629], [0.357, 6.176, 14.93], [4.336, 6.208, 14.94], [-3.672, 6.185, 15.056], [2.393, 4.476, 17.203], [0.327, 10.624, 17.394], [-1.658, 4.428, 17.339], [0.382, 6.152, 17.58], [4.424, 6.157, 17.559], [-3.751, 6.098, 17.68], [-1.694, 7.784, 17.89], [2.395, 7.849, 17.955], [0.345, 1.627, 17.888], [0.392, 6.112, 20.24], [4.36, 6.086, 20.151], [-3.695, 5.926, 20.326]]}}, {"contact_face": "(10-11)", "contact_strains_percent": [4.2, -5.2], "area_angstrom2": 75.8, "formula": "C80Rh12Si88Te27", "electron_barrier_eV": -0.14, "hole_barrier_eV": 2.36, "interface_energy_J_per_m2": 1.7, "k_mesh": [4, 4, 1], "largest_force_eV_per_angstrom": 0.092, "relaxation_settled": true, "thickest_mixed_layer_angstrom": 0.0, "contact_atoms": 39, "contact_atoms_over_3.6_angstrom_from_the_semiconductors": 29, "structure_from_the_learned_potential": {"lattice_angstrom": [[6.157, 6.157, 0.0], [-6.157, 6.157, 0.0], [-3.319, 2.504, 38.241]], "species": ["Rh", "Te", "Te", "Te", "Te", "Te", "Te", "Rh", "Te", "Te", "Te", "Te", "Rh", "Te", "Si", "Si", "Si", "Si", "Si", "Si", "Si", "Si", "C", "C", "C", "C", "C", "C", "C", "C", "Si", "Si", "Si", "Si", "Si", "Si", "Si", "Si", "C", "C", "C", "C", "C", "C", "C", "C", "Si", "Si", "Si", "Si", "Si", "Si", "Si", "Si", "C", "C", "C", "C", "C", "C", "C", "C", "Si", "Si", "Si", "Si", "Si", "Si", "Si", "Si", "C", "C", "C", "C", "C", "C", "C", "C", "Si", "Si", "Si", "Si", "Si", "Si", "Si", "Si", "C", "C", "C", "C", "C", "C", "C", "C", "Si", "Si", "Si", "Si", "Si", "Si", "Si", "Si", "C", "C", "C", "C", "C", "C", "C", "C", "Si", "Si", "Si", "Si", "Si", "Si", "Si", "Si", "C", "C", "C", "C", "C", "C", "C", "C", "Si", "Si", "Si", "Si", "Si", "Si", "Si", "Si", "C", "C", "C", "C", "C", "C", "C", "C", "Si", "Si", "Si", "Si", "Si", "Si", "Si", "Si", "C", "C", "C", "C", "C", "C", "C", "C", "Si", "Si", "Si", "Si", "Si", "Si", "Si", "Si", "C", "C", "C", "C", "C", "C", "C", "C", "Si", "Si", "Si", "Si", "Si", "Si", "Si", "Si", "Rh", "Te", "Te", "Te", "Te", "Rh", "Rh", "Te", "Te", "Te", "Te", "Te", "Te", "Rh", "Rh", "Rh", "Te", "Te", "Te", "Te", "Te", "Te", "Rh", "Rh", "Rh"], "cartesian_positions_angstrom": [[-0.367, 2.241, -17.012], [2.074, 2.968, -16.732], [3.277, 8.796, -16.335], [-0.401, 11.853, -15.976], [-2.433, 5.676, -15.758], [1.788, 5.785, -15.797], [-0.809, 8.208, -15.038], [-3.472, 7.841, -14.699], [0.066, 1.828, -14.386], [3.322, 7.697, -12.231], [0.004, 5.009, -12.196], [0.017, 10.436, -12.164], [0.012, 7.733, -12.117], [-3.314, 7.559, -12.099], [1.485, 7.704, -10.39], [-1.415, 7.701, -10.37], [1.855, 4.643, -10.324], [-1.86, 4.643, -10.324], [4.3, 4.602, -10.321], [-4.301, 4.605, -10.308], [-1.239, 1.544, -10.285], [1.146, 1.542, -10.267], [1.522, 3.103, -9.276], [1.569, 6.18, -9.276], [-1.532, 3.105, -9.27], [1.57, 9.22, -9.27], [4.622, 6.141, -9.268], [-1.563, 9.223, -9.274], [-1.559, 6.177, -9.271], [-4.635, 6.146, -9.261], [0.004, 9.241, -8.189], [0.005, 6.158, -8.19], [-0.004, 3.124, -8.16], [-3.092, 9.216, -8.163], [-3.09, 6.185, -8.159], [-0.006, 12.277, -8.156], [3.09, 9.221, -8.154], [3.088, 6.179, -8.155], [-0.003, 1.544, -7.105], [0.001, 7.699, -7.108], [3.076, 4.617, -7.095], [-3.078, 4.625, -7.094], [0.001, 4.642, -7.08], [-0.001, 10.756, -7.079], [-3.089, 7.702, -7.072], [3.087, 7.699, -7.071], [-1.536, 7.698, -5.992], [1.537, 7.698, -5.99], [-1.542, 4.627, -5.987], [-1.543, 10.769, -5.988], [-4.614, 4.615, -5.987], [1.542, 4.624, -5.986], [1.529, 1.542, -5.986], [-1.532, 1.541, -5.984], [-1.537, 3.083, -4.906], [-1.54, 6.162, -4.904], [-4.621, 6.157, -4.906], [1.537, 3.082, -4.905], [1.539, 6.161, -4.904], [1.539, 9.235, -4.904], [-1.54, 9.233, -4.904], [4.619, 6.155, -4.906], [0.0, 0.0, -3.81], [0.0, 3.079, -3.81], [-3.079, 3.079, -3.81], [-3.079, 6.157, -3.81], [3.079, 3.079, -3.81], [3.079, 6.157, -3.81], [0.0, 6.157, -3.81], [0.0, 9.236, -3.81], [0.0, 1.539, -2.721], [0.0, 4.618, -2.721], [-3.079, 4.618, -2.721], [-3.079, 7.696, -2.721], [3.079, 4.618, -2.721], [3.079, 7.696, -2.721], [0.0, 7.696, -2.721], [0.0, 10.775, -2.721], [1.539, 10.775, -1.633], [1.539, 1.539, -1.633], [4.618, 7.696, -1.633], [-1.539, 4.618, -1.633], [-1.539, 7.696, -1.633], [4.618, 4.618, -1.633], [1.539, 4.618, -1.633], [1.539, 7.696, -1.633], [-4.618, 6.157, -0.544], [1.539, 3.079, -0.544], [-1.539, 3.079, -0.544], [-1.539, 6.157, -0.544], [-1.539, 9.236, -0.544], [4.618, 6.157, -0.544], [1.539, 6.157, -0.544], [1.539, 9.236, -0.544], [-3.079, 3.079, 0.544], [-3.079, 6.157, 0.544], [0.0, 0.0, 0.544], [0.0, 3.079, 0.544], [0.0, 6.157, 0.544], [0.0, 9.236, 0.544], [3.079, 3.079, 0.544], [3.079, 6.157, 0.544], [-3.079, 4.618, 1.633], [-3.079, 7.696, 1.633], [0.0, 1.539, 1.633], [0.0, 4.618, 1.633], [0.0, 7.696, 1.633], [0.0, 10.775, 1.633], [3.079, 4.618, 1.633], [3.079, 7.696, 1.633], [4.618, 7.696, 2.721], [-1.539, 4.618, 2.721], [-4.618, 4.618, 2.721], [1.539, 1.539, 2.721], [1.539, 4.618, 2.721], [1.539, 7.696, 2.721], [-1.539, 7.696, 2.721], [4.618, 4.618, 2.721], [-1.539, 3.079, 3.81], [-1.539, 6.157, 3.81], [-4.618, 6.157, 3.81], [1.539, 3.079, 3.81], [1.539, 6.157, 3.81], [1.539, 9.236, 3.81], [-1.539, 9.236, 3.81], [4.618, 6.157, 3.81], [0.001, -0.0, 4.893], [0.001, 3.077, 4.896], [-3.079, 3.077, 4.897], [-3.079, 6.154, 4.891], [3.08, 3.077, 4.895], [3.078, 6.157, 4.893], [0.001, 6.154, 4.891], [-0.0, 9.233, 4.895], [-3.075, 7.689, 5.987], [-0.004, 7.688, 5.988], [-0.0, 10.777, 5.99], [3.079, 4.62, 5.99], [3.074, 7.693, 5.993], [0.003, 4.619, 5.992], [0.006, 1.536, 5.993], [-3.081, 4.619, 5.993], [4.619, 7.688, 7.064], [4.618, 4.621, 7.069], [-4.606, 7.686, 7.071], [-1.538, 4.627, 7.069], [1.529, 7.686, 7.071], [-1.539, 7.678, 7.07], [1.535, 10.778, 7.073], [1.544, 4.62, 7.074], [-1.538, 3.083, 8.143], [-1.54, 9.22, 8.15], [1.567, 3.072, 8.163], [1.513, 9.23, 8.162], [4.62, 6.158, 8.182], [-4.603, 6.154, 8.191], [1.525, 6.154, 8.19], [-1.539, 6.154, 8.207], [0.012, 3.068, 9.198], [3.07, 9.226, 9.196], [-0.035, 9.231, 9.24], [-3.042, 9.23, 9.242], [3.069, 6.166, 9.257], [-6.144, 6.166, 9.259], [-0.001, 6.14, 9.296], [-3.076, 6.14, 9.297], [0.01, 1.563, 10.325], [3.072, 7.721, 10.32], [3.107, 4.607, 10.338], [-0.026, 10.764, 10.34], [0.01, 4.585, 10.364], [-3.087, 4.584, 10.362], [-0.018, 7.691, 10.406], [-3.061, 7.689, 10.412], [-1.538, 4.138, 11.344], [1.577, 4.3, 11.369], [1.504, 10.457, 11.372], [1.524, 1.882, 11.382], [1.555, 8.045, 11.372], [4.62, 4.837, 11.435], [-1.538, 1.729, 11.426], [-1.537, 7.677, 11.506], [4.626, 6.372, 13.16], [2.048, 6.209, 13.17], [-5.111, 6.19, 13.193], [-1.545, 5.709, 13.331], [-1.548, 9.342, 13.374], [0.451, 5.501, 15.039], [-3.506, 5.514, 15.084], [4.647, 7.617, 15.957], [-3.614, 7.855, 16.311], [0.41, 7.798, 16.254], [-1.519, 4.828, 16.639], [0.775, 11.049, 16.736], [2.487, 4.91, 16.528], [2.584, 7.23, 17.702], [0.467, 1.073, 17.851], [-1.588, 7.252, 17.905], [0.522, 3.38, 19.253], [-1.729, 9.569, 19.244], [-3.774, 3.42, 18.932], [0.574, 6.707, 19.342], [4.594, 6.737, 19.451], [-3.694, 6.83, 19.543], [-1.537, 2.794, 20.903], [2.481, 2.808, 21.046], [0.413, 8.974, 20.702]]}, "structure_relaxed_in_r2scan": {"lattice_angstrom": [[6.157, 6.157, 0.0], [-6.157, 6.157, 0.0], [-3.237, 2.641, 38.159]], "species": ["Rh", "Te", "Te", "Te", "Te", "Te", "Te", "Rh", "Te", "Te", "Te", "Te", "Rh", "Te", "Si", "Si", "Si", "Si", "Si", "Si", "Si", "Si", "C", "C", "C", "C", "C", "C", "C", "C", "Si", "Si", "Si", "Si", "Si", "Si", "Si", "Si", "C", "C", "C", "C", "C", "C", "C", "C", "Si", "Si", "Si", "Si", "Si", "Si", "Si", "Si", "C", "C", "C", "C", "C", "C", "C", "C", "Si", "Si", "Si", "Si", "Si", "Si", "Si", "Si", "C", "C", "C", "C", "C", "C", "C", "C", "Si", "Si", "Si", "Si", "Si", "Si", "Si", "Si", "C", "C", "C", "C", "C", "C", "C", "C", "Si", "Si", "Si", "Si", "Si", "Si", "Si", "Si", "C", "C", "C", "C", "C", "C", "C", "C", "Si", "Si", "Si", "Si", "Si", "Si", "Si", "Si", "C", "C", "C", "C", "C", "C", "C", "C", "Si", "Si", "Si", "Si", "Si", "Si", "Si", "Si", "C", "C", "C", "C", "C", "C", "C", "C", "Si", "Si", "Si", "Si", "Si", "Si", "Si", "Si", "C", "C", "C", "C", "C", "C", "C", "C", "Si", "Si", "Si", "Si", "Si", "Si", "Si", "Si", "C", "C", "C", "C", "C", "C", "C", "C", "Si", "Si", "Si", "Si", "Si", "Si", "Si", "Si", "Rh", "Te", "Te", "Te", "Te", "Rh", "Rh", "Te", "Te", "Te", "Te", "Te", "Te", "Rh", "Rh", "Rh", "Te", "Te", "Te", "Te", "Te", "Te", "Rh", "Rh", "Rh"], "cartesian_positions_angstrom": [[-0.402, 2.003, -16.921], [2.023, 2.777, -16.699], [3.297, 8.591, -16.125], [-0.43, 11.662, -16.007], [-2.51, 5.435, -15.867], [1.744, 5.598, -15.756], [-0.792, 8.132, -15.077], [-3.419, 7.595, -14.703], [0.138, 1.611, -14.338], [3.309, 7.707, -12.212], [0.0, 5.016, -12.218], [0.016, 10.445, -12.178], [0.006, 7.728, -12.145], [-3.283, 7.814, -12.116], [1.457, 7.705, -10.389], [-1.393, 7.707, -10.373], [1.84, 4.648, -10.321], [-1.838, 4.65, -10.32], [4.319, 4.607, -10.309], [-4.316, 4.608, -10.303], [-1.248, 1.546, -10.284], [1.175, 1.541, -10.279], [1.522, 3.101, -9.263], [1.563, 6.179, -9.261], [-1.531, 3.106, -9.257], [1.568, 9.226, -9.256], [4.626, 6.146, -9.25], [-1.554, 9.228, -9.256], [-1.556, 6.182, -9.261], [-4.633, 6.15, -9.252], [0.006, 9.249, -8.188], [0.004, 6.154, -8.19], [-0.002, 3.13, -8.162], [-3.089, 9.216, -8.165], [-3.086, 6.189, -8.163], [-0.003, 12.276, -8.156], [3.089, 9.222, -8.158], [3.085, 6.183, -8.158], [-0.0, 1.546, -7.098], [0.002, 7.701, -7.098], [3.078, 4.62, -7.086], [-3.078, 4.626, -7.085], [0.001, 4.641, -7.067], [0.001, 10.762, -7.066], [-3.088, 7.702, -7.063], [3.089, 7.702, -7.061], [-1.534, 7.7, -5.992], [1.536, 7.7, -5.991], [-1.542, 4.628, -5.988], [-1.543, 10.771, -5.987], [-4.614, 4.617, -5.987], [1.544, 4.626, -5.987], [1.529, 1.544, -5.986], [-1.529, 1.543, -5.986], [-1.537, 3.084, -4.9], [-1.54, 6.163, -4.899], [-4.62, 6.159, -4.9], [1.537, 3.083, -4.899], [1.54, 6.162, -4.899], [1.54, 9.236, -4.898], [-1.54, 9.235, -4.898], [4.62, 6.158, -4.9], [0.0, 0.0, -3.81], [0.0, 3.079, -3.81], [-3.079, 3.079, -3.81], [-3.079, 6.157, -3.81], [3.079, 3.079, -3.81], [3.079, 6.157, -3.81], [0.0, 6.157, -3.81], [0.0, 9.236, -3.81], [0.0, 1.539, -2.721], [0.0, 4.618, -2.721], [-3.079, 4.618, -2.721], [-3.079, 7.696, -2.721], [3.079, 4.618, -2.721], [3.079, 7.696, -2.721], [0.0, 7.696, -2.721], [0.0, 10.775, -2.721], [1.539, 10.775, -1.633], [1.539, 1.539, -1.633], [4.618, 7.696, -1.633], [-1.539, 4.618, -1.633], [-1.539, 7.696, -1.633], [4.618, 4.618, -1.633], [1.539, 4.618, -1.633], [1.539, 7.696, -1.633], [-4.618, 6.157, -0.544], [1.539, 3.079, -0.544], [-1.539, 3.079, -0.544], [-1.539, 6.157, -0.544], [-1.539, 9.236, -0.544], [4.618, 6.157, -0.544], [1.539, 6.157, -0.544], [1.539, 9.236, -0.544], [-3.079, 3.079, 0.544], [-3.079, 6.157, 0.544], [0.0, 0.0, 0.544], [0.0, 3.079, 0.544], [0.0, 6.157, 0.544], [0.0, 9.236, 0.544], [3.079, 3.079, 0.544], [3.079, 6.157, 0.544], [-3.079, 4.618, 1.633], [-3.079, 7.696, 1.633], [0.0, 1.539, 1.633], [0.0, 4.618, 1.633], [0.0, 7.696, 1.633], [0.0, 10.775, 1.633], [3.079, 4.618, 1.633], [3.079, 7.696, 1.633], [4.618, 7.696, 2.721], [-1.539, 4.618, 2.721], [-4.618, 4.618, 2.721], [1.539, 1.539, 2.721], [1.539, 4.618, 2.721], [1.539, 7.696, 2.721], [-1.539, 7.696, 2.721], [4.618, 4.618, 2.721], [-1.539, 3.079, 3.81], [-1.539, 6.157, 3.81], [-4.618, 6.157, 3.81], [1.539, 3.079, 3.81], [1.539, 6.157, 3.81], [1.539, 9.236, 3.81], [-1.539, 9.236, 3.81], [4.618, 6.157, 3.81], [-0.0, 0.002, 4.898], [0.001, 3.08, 4.902], [-3.08, 3.08, 4.902], [-3.079, 6.156, 4.896], [3.079, 3.079, 4.901], [3.078, 6.159, 4.898], [0.0, 6.156, 4.896], [-0.001, 9.236, 4.901], [-3.075, 7.691, 5.986], [-0.005, 7.691, 5.986], [-0.002, 10.782, 5.988], [3.08, 4.625, 5.988], [3.073, 7.695, 5.992], [0.002, 4.623, 5.991], [0.005, 1.538, 5.992], [-3.081, 4.622, 5.991], [4.618, 7.692, 7.074], [4.617, 4.629, 7.078], [-4.606, 7.693, 7.078], [-1.54, 4.632, 7.076], [1.526, 7.693, 7.078], [-1.54, 7.683, 7.078], [1.533, 10.782, 7.078], [1.544, 4.625, 7.078], [-1.539, 3.089, 8.141], [-1.54, 9.227, 8.146], [1.568, 3.08, 8.155], [1.509, 9.237, 8.156], [4.617, 6.164, 8.182], [-4.605, 6.159, 8.183], [1.524, 6.16, 8.183], [-1.54, 6.158, 8.201], [0.014, 3.076, 9.205], [3.063, 9.232, 9.204], [-0.039, 9.242, 9.254], [-3.042, 9.243, 9.252], [3.063, 6.173, 9.269], [-6.143, 6.172, 9.27], [-0.001, 6.149, 9.302], [-3.08, 6.148, 9.301], [0.012, 1.571, 10.309], [3.066, 7.728, 10.309], [3.104, 4.621, 10.337], [-0.03, 10.776, 10.339], [0.012, 4.591, 10.354], [-3.092, 4.59, 10.352], [-0.02, 7.7, 10.396], [-3.06, 7.701, 10.393], [-1.54, 4.157, 11.357], [1.579, 4.323, 11.388], [1.499, 10.477, 11.383], [1.526, 1.87, 11.384], [1.553, 8.023, 11.389], [4.614, 4.874, 11.462], [-1.539, 1.731, 11.433], [-1.541, 7.658, 11.502], [4.626, 6.44, 13.198], [2.051, 6.205, 13.243], [-5.121, 6.2, 13.23], [-1.544, 5.698, 13.34], [-1.558, 9.344, 13.353], [0.398, 5.435, 15.087], [-3.497, 5.426, 15.088], [4.674, 7.556, 15.842], [-3.556, 7.76, 16.279], [0.401, 7.792, 16.209], [-1.553, 4.77, 16.704], [0.75, 10.975, 16.715], [2.307, 4.773, 16.696], [2.593, 7.189, 17.598], [0.537, 1.013, 17.806], [-1.562, 7.202, 17.905], [0.575, 3.348, 19.152], [-1.684, 9.556, 19.222], [-3.763, 3.372, 18.874], [0.623, 6.669, 19.32], [4.569, 6.728, 19.306], [-3.654, 6.748, 19.527], [-1.522, 2.793, 20.792], [2.538, 2.74, 20.981], [0.425, 8.946, 20.653]]}}], "notes_on_the_results": {"notes": ["in cell 2 part of the thin contact has sheared or left its crystal's sites, and the interface energy includes what that gained", "at electron barriers under 0.02 eV the Fermi level is inside r²SCAN's own conduction band, whose electrons may hold the barrier up", "the search could add or remove atoms at the chemical potentials given, as if from a reservoir, and the interface energy includes what that gained; had the two crystals been their only source, with pure elements left over, the same cells would give 1.95 J/m², or less if those elements reacted in turn"]}, "run_times": ["structure search with the learned potential PET-MAD, 3 runs (207 to 226 atoms): 641 to 799 s each on 16 vCPUs (AMD EPYC).", "r²SCAN relaxation in our DFT code (207 atoms): 434 s on 16 vCPUs (Intel Xeon).", "r²SCAN single point in our DFT code (207 atoms): 1,283 s on 16 vCPUs (AMD EPYC).", "structure search with the learned potential PET-MAD, 2 runs (194 atoms): 883 to 904 s each on 16 vCPUs (AMD EPYC).", "r²SCAN relaxation of a contact's cell in our DFT code (194 atoms): 115 s on 16 vCPUs (AMD EPYC).", "r²SCAN single point of a contact's cell in our DFT code (194 atoms): 151 s on 16 vCPUs (AMD EPYC).", "r²SCAN single point of the bulk semiconductor in our DFT code (2 atoms): 6 s on 16 vCPUs (Intel Xeon).", "r²SCAN single points of the bulk references in our DFT code, 4 runs (1 to 3 atoms): 6 to 9 s each on 8 vCPUs (AMD EPYC, Intel Xeon).", "r²SCAN single points of the bulk references in our DFT code, 2 runs (2 to 3 atoms): 4 to 6 s each on 16 vCPUs (AMD EPYC)."]}